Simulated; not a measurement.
{"formula": "HfAu", "space_group": "P4/nmm", "property": "phonon spectrum", "method": {"name": "harmonic phonons by finite displacements in r²SCAN", "program": "The DFT code for the forces and phonopy 4.13 for the interpolation, with our own scripts for the force constants and sums", "known_error": "In our tests on crystals that r²SCAN makes metals without moments, the entropy at 298 K was typically 2% from the measured one and at worst 13% too low (13 crystals), the highest optical frequency at Γ, without any longitudinal shift, typically 4% and at worst 14% (14), and the zone's boundary wasn't tested."}, "notes": ["The force constants are from frozen waves at 12 distinct wavevectors, on a superlattice that is at least 12 Å across.", "The electrons are smeared by 0.15 eV, which weakens any anomaly that comes from the Fermi surface.", "The sums over the modes are given whether or not the crystal survives to each temperature, and leave out anharmonicity, thermal expansion and the electrons' part.", "The k-points can move a metal's low modes far: in our tests a denser mesh raised one by half in one metal, and made a large imaginary one real in another.", "An instability that the Fermi surface causes between the calculated wavevectors could be missed, as could a weak one to a uniform strain.", "The Debye temperature is that of a Debye spectrum with the same mean frequency, and can lie far from the usual one, which rests on the sound waves.", "The dispersion's lines are in the reciprocal axes of the conventional cell, and run from Γ up to the wave that doubles the primitive cell. A point with * is interpolated, which is least sure for the lowest branches, and can make a real mode imaginary.", "The values leave out spin–orbit coupling."], "structure": {"origin_choice": 2, "cell": {"a": 3.491, "c": 6.33}, "sites": [["Hf", "2c", 0.25, 0.25, 0.1485], ["Au", "2c", 0.25, 0.25, 0.6278]], "relaxed_in": "r²SCAN", "starting_structure": "a calculated one from the Materials Project"}, "values": {"has_imaginary_modes": false, "highest_frequency_cm-1": 165, "optical_frequencies_at_gamma_cm-1": [94, 94, 112, 112, 113, 131, 146, 146, 163], "frequencies_at_zone_boundary_cm-1": {"Z": [55, 55, 65, 65, 78, 90, 118, 118, 128, 144, 144, 162], "M": [57, 57, 99, 99, 99, 99, 131, 131, 133, 133, 159, 159], "X": [68, 68, 88, 88, 100, 100, 119, 119, 128, 128, 163, 163], "A": [70, 70, 86, 86, 100, 100, 137, 137, 141, 141, 151, 151], "R": [78, 78, 82, 82, 88, 88, 119, 119, 137, 137, 162, 162]}, "dispersion_cm-1": {"(ζ, 0, 0)": {"ζ = 0": [0, 0, 0, 94, 94, 112, 112, 113, 131, 146, 146, 163], "ζ = 1/8*": [27, 31, 41, 89, 94, 99, 112, 126, 131, 143, 151, 161], "ζ = 1/4": [54, 57, 73, 79, 88, 94, 112, 132, 133, 137, 158, 159], "ζ = 3/8*": [69, 73, 77, 81, 93, 100, 114, 128, 130, 132, 160, 163], "ζ = 1/2": [68, 68, 88, 88, 100, 100, 119, 119, 128, 128, 163, 163]}, "(ζ, ζ, 0)": {"ζ = 0": [0, 0, 0, 94, 94, 112, 112, 113, 131, 146, 146, 163], "ζ = 1/8*": [25, 38, 65, 85, 92, 96, 116, 127, 128, 148, 151, 160], "ζ = 1/4": [44, 72, 75, 81, 98, 110, 113, 123, 134, 153, 155, 157], "ζ = 3/8*": [54, 74, 83, 94, 99, 109, 109, 128, 143, 150, 151, 157], "ζ = 1/2": [57, 57, 99, 99, 99, 99, 131, 131, 133, 133, 159, 159]}, "(0, 0, ζ)": {"ζ = 0": [0, 0, 0, 94, 94, 112, 112, 113, 131, 146, 146, 163], "ζ = 1/8*": [15, 15, 24, 91, 91, 111, 113, 113, 131, 145, 145, 163], "ζ = 1/4*": [30, 30, 46, 83, 83, 106, 115, 115, 130, 145, 145, 162], "ζ = 3/8*": [45, 45, 65, 73, 73, 98, 117, 117, 129, 144, 144, 162], "ζ = 1/2": [55, 55, 65, 65, 78, 90, 118, 118, 128, 144, 144, 162]}}, "density_of_states": {"bin_width_cm-1": 10, "percent_of_modes": [0, 0, 0, 1, 2, 3, 7, 11, 10, 9, 7, 8, 9, 8, 8, 13, 4]}, "mean_frequency_cm-1": 109, "mean_frequency_by_element_cm-1": {"Hf": 125, "Au": 94}, "debye_temperature_of_the_mean_frequency_K": 210, "widest_gap_cm-1": 0, "zero_point_energy_meV_per_atom": 20.3, "vibrational_free_energy_meV_per_atom": {"50 K": 19, "100 K": 13, "200 K": -14, "298 K": -53, "600 K": -216, "1000 K": -493}, "vibrational_entropy_J_per_K_mol_atoms": {"50 K": 6.2, "100 K": 17.7, "200 K": 33.0, "298 K": 42.6, "600 K": 59.8, "1000 K": 72.5}, "isochoric_heat_capacity_J_per_K_mol_atoms": {"50 K": 12.0, "100 K": 20.2, "200 K": 23.6, "298 K": 24.3, "600 K": 24.8, "1000 K": 24.9}, "isochoric_specific_heat_at_298_K_J_per_g_K": 0.13, "mean_on_site_force_constant_N_per_m": {"Hf": 175, "Au": 112}, "rms_displacement_along_one_axis_at_298_K_Å": {"Hf": 0.065, "Au": 0.076}, "rms_displacement_along_one_axis_at_0_K_Å": {"Hf": 0.029, "Au": 0.032}, "rms_displacement_by_axis_at_298_K_Å": {"Hf": {"c": 0.064, "perpendicular to c": 0.065}, "Au": {"c": 0.073, "perpendicular to c": 0.078}}}, "ground_state": {"method": "r²SCAN", "program": "dft", "energy_above_hull_meV_per_atom": 0, "magnetic_order": "none"}, "notes_on_the_results": {"notes": ["The zone's boundary is listed only where a wave doubles the cell. The softest mode there has 69% of its kinetic energy on Hf and 31% on Au, and moves the atoms mostly perpendicular to c. Hf moves furthest.", "The spectrum has no gap wider than 6 cm⁻¹."]}, "run_times": {"this_property": ["r²SCAN single point (4 atoms, 1,728 k-points): 21 s on 4 vCPUs (Intel Xeon).", "r²SCAN single point, 26 runs: from 13 s (4 atoms, 1,728 k-points) to 4.0 min (16 atoms, 432 k-points) on 16 vCPUs, summing to 43 min.", "phonopy, phonon spectrum and thermal properties from given force constants (4 atoms): 2 s on 4 vCPUs (Intel Xeon).", "phonopy, phonon density of states from given force constants (4 atoms): 1 s on 4 vCPUs (Intel Xeon).", "phonopy, phonon dispersion from given force constants (4 atoms): 1 s on 4 vCPUs (Intel Xeon).", "Together these used 12 vCPU-hours."]}}